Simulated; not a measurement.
{"formula": "CaZnAl3", "space_group": "I-4m2", "property": "Bader charges", "method": {"name": "r²SCAN, with Bader's analysis of the density", "program": "our DFT code", "known_error": "In our tests on over 100 crystals, our DFT code's and VASP's mean charges of an element differed by 0.01 e in the median, and by about 0.3 e at most, in perchlorates, where our DFT code's match a calculation with all the electrons."}, "notes": ["A Bader charge is not an oxidation state: in a salt it's usually smaller, and in an alloy it also counts how the atoms share the space.", "Our own script averages the atoms' charges, and gives any maximum of the density on a bond between two like atoms of a non-metal or metalloid to those atoms.", "Electrons between the atoms, as in an electride, count as an atom's unless the density has a maximum there."], "caution": "Some of these results are doubtful; see the notes after them.", "values": {"mean_charges_e": {"Ca": 1.36, "Zn": -0.81, "Al": null}, "mean_basin_volumes_Å3": {"Ca": 14.8, "Zn": 22.4, "Al": 20.0}, "electrons_outside_the_atoms_per_formula_unit": null}, "structure": {"cell": {"a": 4.219, "c": 11.332}, "sites": [["Ca", "2a", 0, 0, 0], ["Zn", "2c", 0, 0.5, 0.25], ["Al", "2d", 0, 0.5, 0.75], ["Al", "4e", 0, 0, 0.3869]], "relaxed_in": "r²SCAN", "starting_structure": "a calculated one from the Open Quantum Materials Database"}, "ground_state": {"method": "r²SCAN", "program": "our DFT code", "energy_above_hull_meV_per_atom": 60, "magnetic_order": "none"}, "notes_on_the_results": {"notes": ["The density has maxima away from the nuclei, whose 0.55 electrons per formula unit belong to no atom.", "Some are so faint that a small change of the density could remove them. Al has +0.00 e with them and about −0.18 without, so its charge is not settled.", "The basins leave out 4% of the cell, where the density is under 0.001 electrons per bohr³ or belongs to no atom.", "The remaining notes are on the crystal's structure and ground state.", "The crystal lies 60 meV per atom above another structure of this formula, one from OQMD in space group I4mm."]}, "run_times": {"this_property": ["Our DFT code, r²SCAN single point with Bader charges (5 atoms, 864 k-points): 22 s on 4 vCPUs (Intel Xeon)."]}}